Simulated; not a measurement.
{"formula": "Ti3Mn4Ga", "space_group": "P4/mmm", "property": "Bader charges", "method": {"name": "r²SCAN, with Bader's analysis of the density", "program": "our DFT code", "known_error": "In our tests on over 100 crystals, our DFT code's and VASP's mean charges of an element differed by 0.01 e in the median, and by about 0.3 e at most, in perchlorates, where our DFT code's match a calculation with all the electrons."}, "notes": ["Sites are numbered by element in the order of the structure's list, and are given only where an element's atoms differ by 0.05 e or more.", "A Bader charge is not an oxidation state: in a salt it's usually smaller, and in an alloy it also counts how the atoms share the space.", "Our own script averages the atoms' charges, and gives any maximum of the density on a bond between two like atoms of a non-metal or metalloid to those atoms.", "Electrons between the atoms, as in an electride, count as an atom's unless the density has a maximum there.", "The remaining notes are on the crystal's structure and ground state.", "r²SCAN can give a metal moments that are too large, or that the real one lacks, and can choose the wrong order.", "r²SCAN's large moments on Mn made several metals' volumes over 5% too large in our tests."], "structure": {"cell": {"a": 3.145, "c": 11.759}, "sites": [["Ti", "1a", 0, 0, 0], ["Ti", "2g", 0, 0, 0.2548], ["Mn", "2h", 0.5, 0.5, 0.1286], ["Mn", "2h", 0.5, 0.5, 0.3789], ["Ga", "1b", 0, 0, 0.5]], "relaxed_in": "r²SCAN", "starting_structure": "a calculated one from the Alexandria database"}, "values": {"mean_charges_e": {"Ti": 1.04, "Mn": -0.66, "Ga": -0.49}, "charges_of_unlike_sites_e": {"Mn1": -1.0, "Mn2": -0.31}, "mean_basin_volumes_Å3": {"Ti": 11.3, "Mn": 16.6, "Ga": 16.2}}, "ground_state": {"method": "r²SCAN", "program": "our DFT code", "energy_above_hull_meV_per_atom": 59, "magnetic_order": "antiferromagnetic"}, "run_times": {"this_property": ["Our DFT code, r²SCAN single point with Bader charges (16 atoms, 512 k-points, spin-polarised): 63 s on 16 vCPUs (Intel Xeon)."]}}